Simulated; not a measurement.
{"material": "amorphous Ge₃₈Sb₂₉Se₃₃", "nominal_atomic_percent": {"Ge": 38.0, "Sb": 29.0, "Se": 33.0}, "how_its_cells_were_made": "A learned potential (a NEP) cooled 6 melts of about 100 atoms (starting temperature 1200 K) at 0.7 K/ps, under 0.3 GPa, and another, PET-MAD, annealed them. VASP, in r²SCAN+rVV10 without spin, then relaxed each glass's atoms and volume at 0 K. The melts were cooled under a load, which was chosen to bring six trial glasses near their measured densities. So fast a quench leaves more disorder than a real glass has, and the composition may really crystallise or unmix.", "cells": 6, "density": {"method": "The volume that VASP's r²SCAN+rVV10 gave after the learned potential's quench.", "known_error": "It was about 4% under the measured density in 32 chalcogenide glasses and films.", "g_per_cm3": 5.32}, "thermal_conductivity": {"method": "Calculated by the harmonic theory of Allen and Feldman, in r²SCAN+rVV10 without spin, by our plane-wave PAW DFT code. That relaxed each cell's atoms again at its volume, to 0.003 eV/Å, and found its force constants by perturbation theory, at 300 eV and Γ. They were interpolated to 4×4×4 wavevectors. The long-ranged forces of the Born charges are left out in every cell, where the filled and empty levels at that k-point, which may be a defect's, lie within 0.5 eV, and the levels there are smeared by 0.05 eV. A mode's diffusivity sums its couplings to the others by the heat flux, and we gave that sum's delta function a Gaussian's standard deviation of 0.38 to 0.4 meV, which is four spacings of the lower half of the modes. The modes have Bose–Einstein statistics, and the structure is frozen at every temperature. Anharmonicity, the long free paths of sound waves, any electrons' heat and a film's interfaces are left out.", "known_error": "It usually reads low, and it failed its check on changes. For about 35 chalcogenide glasses and films at room temperature, it gave a median of about 0.75 of the measured value, and 0.6 to 1.15 for eight in ten. Most bulk selenides read about 0.7, as did Ge₂Sb₂Te₅, the best-measured film, while one laboratory's films and two Te-rich glasses mostly read high. It followed the changes among bulk Ge–Ga–Se glasses, but among like tellurides it did worse than assuming none. Other temperatures are unchecked, and many such glasses soften or crystallise below 600 K.", "numerical_tests": "In tests on about ten chalcogenide cells, another k-point moved the value at 300 K by up to 4%, and the recommended 500 eV by about 1% at most. Leaving out the Born charges' forces lowered it by 2 to 6%. VASP's force constants, with our own sum, gave 7% more in one cell. Twice the atoms moved GeSe₂'s by −1 ± 3%.", "at_300_k_w_per_m_k": 0.181, "its_standard_error_over_the_cells": 0.0006, "by_cell_at_300_k_w_per_m_k": {"1": 0.182, "2": 0.182, "3": 0.18, "4": 0.18, "5": 0.179, "6": 0.18}, "thermal_diffusivity_at_300_k_mm2_per_s": 0.126, "by_temperature_w_per_m_k": {"100 K": 0.164, "150 K": 0.174, "200 K": 0.177, "250 K": 0.179, "300 K": 0.181, "400 K": 0.182, "500 K": 0.182, "600 K": 0.182}}, "minimum_thermal_conductivity": {"method": "Cahill and Pohl's formula, for comparison, with the speeds of sound from Voigt's averages of VASP's r²SCAN+rVV10 elastic constants. For those a learned potential proposed how the ions follow a strain.", "known_error": "It reads high. For about 35 chalcogenides, the value at 300 K was a median 1.3 times the measured one, and 1.1 to 2.1 for eight in ten. Such cells' Young's moduli average about 14% under the measured ones, so the speeds are probably a little low.", "longitudinal_and_transverse_speeds_km_per_s": [2.88, 1.6], "at_300_k_w_per_m_k": 0.36, "at_high_temperature_w_per_m_k": 0.37}, "thermodynamics": {"method": "Our harmonic sums over the same r²SCAN+rVV10 modes of our DFT code, at constant volume.", "known_error": "They weren't checked against measurements. They leave out anharmonicity, expansion, the glass transition and the configurational entropy.", "heat_capacity_j_per_g_k": {"100 K": 0.204, "150 K": 0.239, "200 K": 0.255, "250 K": 0.264, "300 K": 0.269, "400 K": 0.274, "500 K": 0.276, "600 K": 0.277}, "vibrational_entropy_at_300_k_j_per_k_and_mole_of_atoms": 41.7, "zero_point_energy_mev_per_atom": 24.6}, "vibrations": {"method": "Our sums over the same harmonic r²SCAN+rVV10 modes and Allen–Feldman diffusivities of our DFT code, with the cells pooled. A participation ratio is 1 where all atoms share a mode's energy equally.", "known_error": "They weren't checked against measurements. In four cells of various glasses, VASP's wavenumbers agreed within about 5 cm⁻¹ (root mean square). So small a cell describes the lowest band poorly, and overstates a localised mode's participation ratio.", "columns": ["per cent of the modes", "their mean diffusivity in mm²/s", "per cent of the conductivity at 300 K", "their mean participation ratio at Γ"], "by_wavenumber_per_cm": {"0 to 20": [1.2, 0.744, 7.7, 0.26], "20 to 40": [7.1, 0.341, 20.1, 0.44], "40 to 60": [11.5, 0.244, 23.0, 0.48], "60 to 80": [13.1, 0.186, 19.9, 0.49], "80 to 100": [10.2, 0.135, 11.2, 0.43], "100 to 120": [7.3, 0.093, 5.5, 0.33], "120 to 140": [5.5, 0.059, 2.6, 0.24], "140 to 160": [7.2, 0.055, 3.1, 0.22], "160 to 180": [6.7, 0.042, 2.2, 0.21], "180 to 200": [6.7, 0.03, 1.6, 0.16], "200 to 220": [7.1, 0.025, 1.3, 0.15], "220 to 240": [5.9, 0.02, 0.9, 0.13], "240 to 260": [5.8, 0.018, 0.8, 0.12], "260 to 280": [3.5, 0.01, 0.2, 0.07], "280 to 300": [1.1, 0.002, 0.0, 0.03], "300 to 320": [0.1, 0.0, 0.0, 0.02]}}, "run_times": ["r²SCAN+rVV10 relaxation, perturbation theory and Allen–Feldman sums in our DFT code, 6 runs (97 to 103 atoms): 756 to 1,146 s each on 16 vCPUs (AMD EPYC)."]}